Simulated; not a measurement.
{"formula": "CuAs2F8", "space_group": "C2/m", "property": "a calculation that gave no result", "of": {"calculation": "magnetocrystalline anisotropy", "settings": {"functional": "r2SCAN", "self-consistent": false}}, "method": {"name": "magnetocrystalline anisotropy, for the crystal as relaxed in r²SCAN+U+rVV10 (U = 3 eV on Cu)", "program": "dft"}, "notes": ["The remaining notes are on the crystal's structure and ground state.", "In our tests on five chlorides and bromides, the gap in r²SCAN with a U was up to 1.5 eV too narrow. We have tested no fluoride, whose gap may be several eV too narrow.", "r²SCAN+U+rVV10 can choose the wrong magnetic order, or give one to a crystal that really has none."], "structure": {"cell": {"a": 9.403, "b": 7.559, "c": 4.745, "beta": 101.64}, "sites": [["Cu", "2a", 0, 0, 0], ["As", "4i", 0.2859, 0, 0.4841], ["F", "4i", 0.1148, 0, 0.7376], ["F", "4i", 0.3927, 0, 0.2171], ["F", "8j", 0.1667, 0.162, 0.2818]], "relaxed_in": "r²SCAN+U+rVV10 (U = 3 eV on Cu)", "starting_structure": "a calculated one from the Alexandria database"}, "ground_state": {"method": "r²SCAN+U+rVV10", "program": "dft", "energy_above_hull_meV_per_atom": 120, "magnetic_order": "antiferromagnetic"}, "notes_on_the_results": {"notes": ["The anisotropy is not settled, since second variation couldn't be solved, and self-consistent runs alone aren't made for an order of so low a symmetry. The finest k-mesh has 36 points, with a smearing of 0.05 eV."]}, "run_times": {"this_calculation": ["r²SCAN single point with force-theorem magnetic anisotropy, stopped by an error (22 atoms, 36 k-points, spin-polarised): 53 s on 16 vCPUs (Intel Xeon).", "r²SCAN single point (22 atoms, 36 k-points, spin-polarised): 21 s on 16 vCPUs (Intel Xeon).", "pymatgen, Ewald sums of magnetic dipoles: 1 s on 4 vCPUs (Intel Xeon).", "Together these used 20 vCPU-minutes."]}}